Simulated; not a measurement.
{"formula": "Cs3Pb4F12", "space_group": "Im-3m", "property": "optical response and colour of a metal", "method": {"name": "r²SCAN", "program": "dft", "known_error": "In our tests on 21 metals, its reflectance near 633 nm missed the measured one by 4 percentage points in the median, but by 19 to 28 in copper, TiN and AuAl₂, and in an earlier test by 38 in VN."}, "notes": ["The spectrum is that of independent particles, without local fields or spin–orbit coupling. The free electrons' damping isn't calculated, but taken as 0.1 eV. The transitions between bands are smeared by 0.1 eV, and their lifetimes, which would smooth peaks and dips, are left out.", "A reflectance is a flat surface's at normal incidence, and the colour is that of its mirror reflection in daylight. They and ε are means over polarisations. The film is free-standing and has that mean ε, and the sunlight is AM1.5G. The sphere is far smaller than the wavelength, and a value for a range is a mean over photon energy.", "The lowest plasmon is taken as the first energy at which ε₁ rises through zero with an ε₂ under 2, or under 5 if that zero is sharp. The strongest peak of energy loss can lie far higher."], "caution": "The crystal's structure or ground state is in some doubt; see the notes after the results.", "structure": {"cell": {"a": 9.494}, "sites": [["Cs", "6b", 0, 0.5, 0.5], ["Pb", "8c", 0.25, 0.25, 0.25], ["F", "24h", 0, 0.2615, 0.2615]], "relaxed_in": "r²SCAN", "starting_structure": "a calculated one from the Alexandria database"}, "values": {"unscreened_plasma_energy_of_free_electrons_eV": 1.99, "lowest_plasmon_eV": 1.2, "interband_onset_eV": 5.03, "width_of_clear_window_above_plasmon_eV": 3.83, "reflectance_percent": {"450 nm": 5, "550 nm": 4, "633 nm": 2, "650 nm": 2}, "permittivity_at_633_nm": {"ε1": 1.8, "ε2": 0.06}, "interband_ε2": {"0.5 eV": 0.08, "0.75 eV": 0.07, "1 eV": 0.04, "1.25 eV": 0.03, "1.5 eV": 0.02, "2 eV": 0.0, "3 eV": 0.1, "5 eV": 0.82}, "colour_CIELAB": {"L*": 22, "a*": -2, "b*": -10, "C*": 10}, "sunlight_absorbed_by_an_opaque_piece_percent": 81, "daylight_through_a_10_nm_film_percent": 99, "absorption_of_a_small_sphere_in_water_um2_per_um3": {"400 to 700 nm": 0.39, "700 to 1350 nm": 3.1}, "mean_interband_ε2_from_800_to_2500_nm": 0.05}, "ground_state": {"method": "r²SCAN", "program": "dft", "energy_above_hull_meV_per_atom": 46, "magnetic_order": "none"}, "notes_on_the_results": {"notes": ["With the transitions between bands, the lowest plasmon lies at 1.20 eV, where the mean ε₁ rises through zero and ε₂, with the free electrons' part, is 0.26.", "Up to 8 eV, the mean ε₂ of the transitions between bands has local peaks of 0.70 at 3.9 eV, 2.7 at 5.5 eV and 2.7 at 6.2 eV. It first reaches 1 at 5.03 eV. It stays under 1 from the plasmon up to 5.03 eV, which is a clear window of 3.83 eV.", "Between 0.5 and 5 eV, a small sphere of it in water absorbs with its most prominent peak at 0.80 eV, where its cross-section for each volume is 100 μm² per μm³ and ε is −3.4 + 0.83i. The sphere's plasmon needs ε₁ near −3.5 and a small ε₂.", "The remaining notes are on the crystal's structure and ground state.", "The crystal's relaxation began in space group Im-3 with 19 atoms in the primitive cell, and ended within 0.03 Å of the higher symmetry of space group Im-3m.", "In our runs, under 1% of the halogen-rich crystals that began from a measured structure were metals without moments. So the real crystal may distort, split its valences or take moments, and have a gap, though HSE06 seldom opened one in such a metal's own structure."]}, "run_times": {"this_property": ["r²SCAN single point with independent-particle optics (19 atoms, 6×6×6 k-mesh, 204 bands, k·p interpolation between the k-points): 4.8 min on 4 vCPUs (Intel Xeon)."]}}